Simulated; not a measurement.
{"formula": "BaU2S5", "space_group": "P2_1/c", "property": "band gap", "method": {"name": "HSE06, without phonons or spin–orbit coupling", "program": "dft", "known_error": "We have no test on such magnets, and in our tests on four magnetic dioxides of actinides HSE06 missed the measured gap by 0.3 eV on average."}, "notes": ["Spin–orbit coupling, which is left out, splits a partly filled f shell, and may change this gap markedly.", "The remaining notes are on the crystal's structure and ground state.", "A partly filled 5f shell has several states in r²SCAN, and a calculation can end in one that is up to 0.1 eV per atom above the lowest, with another gap and another ranking of the magnetic orders.", "The ground state's moments on uranium are the spins alone, without the orbital moments that spin–orbit coupling brings. The real moments on uranium, and their order, may be quite different, or they may vanish.", "r²SCAN puts the filled 5f levels of uranium too high and the empty ones too low, so the real gap may be much wider than r²SCAN's.", "r²SCAN can choose the wrong magnetic order, or give one to a crystal that really has none."], "caution": "The crystal's structure or ground state is in some doubt; see the notes after the results.", "values": {"band_gap_eV": 1.82, "gap_type": "direct", "valence_top_at": "Γ", "conduction_bottom_at": "Γ", "least_direct_gap_eV": 1.82, "band_gap_with_spin_orbit_eV": null}, "structure": {"cell": {"a": 8.502, "b": 7.601, "c": 11.88, "beta": 90.63}, "sites": [["Ba", "4e", 0.0089, 0.054, 0.3316], ["U", "4e", 0.2546, 0.5638, 0.4932], ["U", "4e", 0.4974, 0.5183, 0.1785], ["S", "4e", 0.0335, 0.1768, 0.0722], ["S", "4e", 0.2759, 0.6877, 0.7139], ["S", "4e", 0.283, 0.1589, 0.811], ["S", "4e", 0.2943, 0.5487, 0.9978], ["S", "4e", 0.4603, 0.1585, 0.1004]], "relaxed_in": "r²SCAN", "starting_structure": "a measured one from the Crystallography Open Database"}, "ground_state": {"method": "r²SCAN", "program": "dft", "energy_above_hull_meV_per_atom": 0, "band_gap_eV": 0.37, "band_gap_with_spin_orbit_eV": 0.28, "magnetic_order": "ferromagnetic"}, "notes_on_the_results": {"notes": ["Both edges belong to the majority spin.", "HSE06 with spin–orbit coupling isn't set up here for magnets. The change that the coupling makes in r²SCAN would leave a gap of 1.73 eV, but what it does to this partly filled shell there needn't hold in HSE06.", "The remaining notes are on the crystal's structure and ground state.", "The ground state's band edges weren't searched for again with spin–orbit coupling, so its gap with that may be too wide."]}, "run_times": {"this_property": ["HSE06 single point with band energies, 2 runs (32 atoms, 12 k-points, bands at 7 k-points, spin-polarised): 62 to 87 min each on 32 vCPUs.", "PBEsol+U single point, 2 runs (32 atoms, 4 k-points, spin-polarised): 62 s to 11 min each on 4 vCPUs (AMD EPYC).", "PBEsol+U search for the lowest filling of the orbitals (32 atoms, 4 k-points, spin-polarised, light settings): 14 min on 4 vCPUs (AMD EPYC).", "Together these used 81 vCPU-hours."]}}